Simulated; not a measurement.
{"formula": "Rb2NbBr2Cl4", "space_group": "I4/mmm", "property": "refractive index and optical absorption", "method": {"name": "r²SCAN+rVV10 by independent particles, moved to HSE06's gap, without excitons, local fields, phonons or spin–orbit coupling", "program": "dft", "known_error": "We have no test on magnets, and in our tests on 54 other crystals with direct gaps over 1.2 eV, it missed the refractive index measured below the gap by 3% on average."}, "notes": ["The onsets share the error of HSE06's gap. In our one test on a magnet of a 4d or 5d metal HSE06's gap was about 2 eV wider than the measured one, and in 44 magnetic insulators of 3d metals it missed by 0.7 eV on average.", "Coordinates of k are in the reciprocal axes of the conventional cell.", "The remaining notes are on the crystal's structure and ground state.", "Without a U, the gap in r²SCAN+rVV10 of a compound with moments on an open d shell can be several times too narrow.", "r²SCAN+rVV10 can choose the wrong magnetic order, or give one to a crystal that really has none."], "caution": "Some of these results are doubtful; see the notes after them.", "values": {"refractive_index_at_long_wavelengths": 1.94, "electronic_permittivity": 3.75, "refractive_index_at_589_nm": 1.7, "refractive_index_at_589_nm_by_polarisation": {"across c": 1.75, "along c": 1.6}, "birefringence_at_long_wavelengths": 0.085, "birefringence_at_589_nm": 0.18, "abbe_number": null, "onset_of_direct_absorption_at_1_per_μm_eV": 1.67, "onset_above_band_gap_eV": 0.44, "onset_of_direct_absorption_at_10_per_μm_eV": 1.73, "direct_absorption_at_589_nm_per_μm": 0.14, "efficiency_of_an_ideal_solar_cell_0.5_μm_thick_by_direct_absorption_percent": 8.5}, "structure": {"cell": {"a": 7.109, "c": 10.372}, "sites": [["Rb", "4d", 0, 0.5, 0.25], ["Nb", "2a", 0, 0, 0], ["Br", "4e", 0, 0, 0.2505], ["Cl", "8h", 0.2397, 0.2397, 0]], "relaxed_in": "r²SCAN+rVV10", "starting_structure": "a calculated one from the Alexandria database"}, "ground_state": {"method": "r²SCAN+rVV10", "program": "dft", "energy_above_hull_meV_per_atom": 0, "magnetic_order": "ferromagnetic", "kind_of_order_is_decided_in_this_method": false}, "notes_on_the_results": {"notes": ["Every transition is moved up by 1.12 eV, which makes the least direct gap 1.33 eV, as in HSE06. The band gap in HSE06 is 1.23 eV, and without phonons nothing is absorbed between the two.", "The transition across r²SCAN+rVV10's least direct gap, at the zone-boundary point k = (0, 0, 1), is forbidden or nearly so: its Kane energy 2|p|²/m is under 0.01 eV. No transition at that point up to 3.0 eV higher has a mean Kane energy of 1 eV.", "Direct absorption that is under 1 per μm, but can still matter in a thick piece, begins at the least direct gap of 1.33 eV.", "The polarisations' onsets lie close together: their spread, from where one reaches 1 per μm to where all do, is 0.06 eV.", "Up to 8 eV, the mean ε₂, smoothed by 0.1 eV, has peaks of 2.8 at 1.8 eV, 2.9 at 4.6 eV, 2.9 at 5.1 eV and 3.4 at 6.9 eV.", "Light of 589 nm lies above the direct gap, so the index there is the real part of a complex one, which we haven't tested and which can change fast with the wavelength. The mean index rises by 0.8923 from 656 to 486 nm, for an Abbe number of 0.8, which doesn't count, since the crystal absorbs at or near those wavelengths.", "Sunlight (AM1.5G) offers 38.4 mA/cm² above the band gap of 1.23 eV, of which a film 500 nm thick on a mirror, with no reflection at its front, absorbs 10.2 by direct transitions. With only the radiative loss of a perfect absorber with that gap, a film's efficiency would be 8.5%. That is as uncertain as the absorption near the edge.", "The shift exceeds the gap that it corrects, so the strength of the absorption near the edge is uncertain. Where that absorption is strong, the index is uncertain too, even at long wavelengths. In a magnet one shift for all transitions is crude, and those within an ion's own shell, which colour many such crystals, are missing. Its magnetic order, with its orbitals, has less symmetry than the given structure, and so adds to any difference between polarisations. Domains, or warmth, would average that part out.", "The order of its spins splits polarisations that the given structure makes alike, so the spread of the onsets is unsure, and the birefringence may owe something to that order.", "The remaining notes are on the crystal's structure and ground state.", "The magnetic order is undecided, since the lowest states are too close to rank with confidence.", "A distortion to a lower symmetry strains the crystal by up to 0.4% and shifts atoms by up to 0.01 Å, which is averaged out in the structure that is given."]}, "run_times": {"this_property": ["HSE06 single point with band energies (9 atoms, 3×3×3 k-mesh, bands at 5 k-points, spin-polarised): 13 s on 16 vCPUs (AMD EPYC).", "r²SCAN+rVV10 single point with independent-particle optics (9 atoms, 144 k-points, 36-point k-mesh for the optics, 89 bands, k·p interpolation between the k-points, spin-polarised): 13 s on 16 vCPUs (AMD EPYC).", "r²SCAN+rVV10 single point with independent-particle optics (9 atoms, 144 k-points, 1 k-point for the optics, 18 empty bands, spin-polarised): 34 s on 16 vCPUs (Intel Xeon).", "Together these used 16 vCPU-minutes."]}}